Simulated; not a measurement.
{"formula": "Cu2O", "space_group": "Pn-3m", "property": "a dopant's or impurity's charge states, levels and formation energy", "of": {"defect": "interstitial Pd"}, "series": ["Guests between the atoms in Cu2O (Pn-3m)", "Pd between the atoms in different crystals"], "results": {"r²SCAN": {"method": {"name": "r²SCAN supercell at one k-point, searched from several starting structures in PBEsol, with more supplied afterwards, corrected for its size, and set against HSE06's band edges, with the energies of the states that are stable or nearly so from a larger supercell of 120 atoms", "program": "VASP 6.6.1 for the supercells and the alignment of the band edges, and our DFT code for the host's permittivities, gap in HSE06 and competing phases, with our own scripts for the search, the relaxations and the size correction", "known_error": "As it's run here, against 10 measured levels of interstitials (all in Si or Ge), this method was 0.08 eV off on average, or 7% of the gap (18% at worst), where guessing mid-gap is 27% off. Any that it didn't find in the gap (2) count as at its edge. That passed our mark. As it's run here, against 33 measured levels of 4d and 5d metals on a site (21 in Si or Ge), this method was 0.18 eV off on average, or 14% of the gap (35% at worst), and mostly too high, where guessing mid-gap is 26% off. Any that it didn't find in the gap (5) count as at its edge. That passed our mark. The tests of the method as it's run here weren't blind: the calculation, and our rules for which values count, were refined after results on those cases had been seen, though nothing was fitted to them. Formation energies were checked only for 8 interstitial 3d metals in Si, and were 0.43 eV (16%) from measured ones on average, and mostly too low.", "formation_energies": "They are VASP's, all raised by 0.02 eV, which is our DFT code's difference from it on single points at a charge of 0, each with its own elements. That is because VASP's PAW files here are lighter."}, "values": {"host_band_gap_in_HSE06_eV": 2.03, "stable_charges": [1, 0, -1], "further_charges_may_be_stable": true, "transition_levels": [{"charges": "+1/0", "above_valence_band_eV": 0.84, "below_conduction_band_eV": 1.19}, {"charges": "0/-1", "above_valence_band_eV": 1.3, "below_conduction_band_eV": 0.73}], "formation_energy_with_fermi_level_at_valence_band_top_eV": {"+1": 1.77, "0": 2.61, "-1": 3.91}, "formation_energy_with_fermi_level_in_mid_gap_eV": null, "growth_for_these_energies": {"favours_the_defect": "most", "chemical_potentials_from_elements_at_0_K_eV": {"Pd": -0.4}, "in_equilibrium_with": ["the phases into which the crystal would decompose, in its place", "elemental Cu", "solid PdCu₈ from Alexandria"]}, "unpaired_electrons": {"+1": 1, "0": 0, "-1": 1}, "capture_of_a_carrier": {"charge_before": 1, "captures": "electron", "zero_phonon_line_eV": 1.19, "relaxation_energy_eV": 0.03, "mean_phonon_energy_meV": null, "huang_rhys_factor": null, "classical_barrier_to_nonradiative_capture_eV": null, "emission_peak_if_radiative_eV": 1.17, "emission_width_at_300_K_eV": 0.09}}, "bader_charges": {"method": "Bader's partition of r²SCAN's density in our DFT code, on VASP's structures and spins, in units of e. They are usually much smaller than formal charges.", "by_the_cell's_charge": {"+1": {"guest": 0.22, "nearest_neighbours": [{"element": "Cu", "count": 1, "mean_charge": 0.27, "in_the_perfect_crystal": 0.58}, {"element": "O", "count": 2, "mean_charge": -1.08, "in_the_perfect_crystal": -1.15}]}, "0": {"guest": -0.2, "nearest_neighbours": [{"element": "Cu", "count": 6, "mean_charge": 0.57, "in_the_perfect_crystal": 0.57}, {"element": "O", "count": 2, "mean_charge": -1.11, "in_the_perfect_crystal": -1.15}]}, "−1": {"guest": -0.35, "nearest_neighbours": [{"element": "Cu", "count": 9, "mean_charge": 0.51, "in_the_perfect_crystal": 0.57}, {"element": "O", "count": 2, "mean_charge": -1.11, "in_the_perfect_crystal": -1.15}]}}}, "second_code": {"method": "Our DFT code repeated the stable states in r²SCAN as single points on VASP's structures and spins, with its own PAW files and its own energies of the elements. It then searched each for a lower electronic state, with the spin free and the atoms held. The structures, the band edges, any change in a larger supercell and any hydrogen-like estimate are taken from the first calculation, so those aren't checked.", "levels_above_valence_band": {"(+1/0)": {"VASP_eV": 0.84, "dft_eV": 0.84, "difference_as_percent_of_the_gap": -0.1}, "(0/−1)": {"VASP_eV": 1.3, "dft_eV": 1.35, "difference_as_percent_of_the_gap": 2.4}}, "search_by_charge": {"+1": "It found no state more than 0.05 eV lower.", "0": "It found no state more than 0.05 eV lower.", "−1": "It found no state more than 0.05 eV lower."}}, "g0w0": {"method": "Our DFT code ran G₀W₀ from r²SCAN, without spin–orbit coupling, on the host's own cell, with a k-mesh of 4×4×4, and on the defect's closed shells, with the supercell's 54 sites and one k-point. A closed shell's quasiparticle gives the level with the atoms held, and our own code corrects that for the cell's size, taking its charge as a point. VASP's energy of the relaxation that follows is added where an electron leaves, and subtracted where one arrives. A level that takes several electrons at once is the mean of its steps. These levels weren't converged in the cell's size or checked against measurements, and a d or f level can depend strongly on the functional from which G₀W₀ starts.", "host's_gap_eV": 1.7, "levels": {"(+1/0)": {"r²SCAN's_level_as_percent_of_HSE06's_gap": 41, "G₀W₀'s_level_above_its_valence_band_eV": 0.37, "as_percent_of_its_gap": 22, "steps": [{"from_charge": 0, "to_charge": 1, "G₀W₀'s_level_with_the_atoms_held_eV": 0.32, "r²SCAN's_relaxation_energy_eV": 0.06, "change_in_a_larger_supercell_eV": -0.01, "doubt": "The guest has a host atom's site at a charge of +1 but not at 0, so this relaxation energy includes that rearrangement."}]}, "(0/−1)": {"r²SCAN's_level_as_percent_of_HSE06's_gap": 64, "G₀W₀'s_level_above_its_valence_band_eV": 1.2, "as_percent_of_its_gap": 70, "steps": [{"from_charge": 0, "to_charge": -1, "G₀W₀'s_level_with_the_atoms_held_eV": 1.86, "r²SCAN's_relaxation_energy_eV": 0.52, "doubt": "Relaxed from its copy nearest the initial structure, the final state lies 0.10 eV higher in this supercell, so the relaxation energy is unsure by at least that difference.", "change_in_a_larger_supercell_eV": -0.14}]}}}}, "HSE06": {"method": {"name": "HSE06 supercell at one k-point, with the atoms relaxed from where r²SCAN left them after a search in PBEsol, and from the structures that were supplied afterwards, and corrected for its size, with r²SCAN's changes of energy in a larger supercell of 120 atoms", "program": "Our DFT code, after the semilocal runs in VASP 6.6.1, with our own scripts for the search, the relaxations and the size correction", "known_error": "As it's run here, against 9 measured levels of interstitials (all in Si or Ge), this method was 0.13 eV off on average, or 12% of the gap (28% at worst), where guessing mid-gap is 26% off. Any that it didn't find in the gap (2) count as at its edge. That missed our pass mark, since it lacked over a fifth of the levels. It gave no value for 1 more. As it's run here, against 33 measured levels of 4d and 5d metals on a site (21 in Si or Ge), this method was 0.12 eV off on average, or 10% of the gap (32% at worst), and mostly too high, where guessing mid-gap is 26% off. Any that it didn't find in the gap (6) count as at its edge. That passed our mark. The tests of the method as it's run here weren't blind: the calculation, and our rules for which values count, were refined after results on those cases had been seen, though nothing was fitted to them."}, "values": {"host_band_gap_eV": 2.03, "stable_charges": [1, 0, -1], "further_charges_may_be_stable": true, "transition_levels": [{"charges": "+1/0", "above_valence_band_eV": 0.74, "below_conduction_band_eV": 1.29}, {"charges": "0/-1", "above_valence_band_eV": 1.69, "below_conduction_band_eV": 0.34}], "capture_of_a_carrier": {"charge_before": 1, "captures": "electron", "zero_phonon_line_eV": 1.29, "relaxation_energy_eV": 0.04, "mean_phonon_energy_meV": null, "huang_rhys_factor": null, "classical_barrier_to_nonradiative_capture_eV": null, "emission_peak_if_radiative_eV": 1.25, "emission_width_at_300_K_eV": 0.11}}}, "DD-RSH-CAM": {"method": {"name": "DD-RSH-CAM supercell at one k-point, with the atoms relaxed from where r²SCAN left them after a search in PBEsol, and from the structures that were supplied afterwards, and corrected for its size, with r²SCAN's changes of energy in a larger supercell of 120 atoms", "program": "Our DFT code, after the semilocal runs in VASP 6.6.1, with our own scripts for the search, the relaxations and the size correction", "known_error": "As it's run here, against 9 measured levels of interstitials (all in Si or Ge), this method was 0.23 eV off on average, or 20% of the gap (54% at worst), and mostly too high, where guessing mid-gap is 26% off. Any that it didn't find in the gap (2) count as at its edge. That missed our pass mark, since it lacked over a fifth of the levels. It gave no value for 1 more. As it's run here, against 31 measured levels of 4d and 5d metals on a site (21 in Si or Ge), this method was 0.17 eV off on average, or 13% of the gap (32% at worst), and mostly too high, where guessing mid-gap is 25% off. Any that it didn't find in the gap (6) count as at its edge. That passed our mark. It gave no value for 2 more. The tests of the method as it's run here weren't blind: the calculation, and our rules for which values count, were refined after results on those cases had been seen, though nothing was fitted to them."}, "values": {"host_band_gap_eV": 2.34, "stable_charges": null, "transition_levels": [{"charges": "+1/0", "above_valence_band_eV": null, "below_conduction_band_eV": null}, {"charges": "0/-1", "above_valence_band_eV": null, "below_conduction_band_eV": null}]}}}, "agreement": "The functionals r²SCAN and HSE06 agree that this defect can turn positive (a donor level) or negative (an acceptor level), and that it is stable at a charge of +1, 0 and −1. A level counts here however deep it is, and needn't dope the crystal. Further charges may be stable in each. The defect has no settled list of charges in DD-RSH-CAM. Of the levels that can be compared, (0/−1) differs most: r²SCAN and HSE06 put it 64% and 83% of the way up their gaps, and differ by 19% of the gap. Levels that aren't settled in DD-RSH-CAM are left out of this comparison, and may differ more. These results aren't independent: they share the structures that were supplied, the hybrids otherwise start from r²SCAN's structures and spins, or from each other's, and try no other charge, and r²SCAN takes HSE06's band edges. At a charge of +1 the two hybrids ended in different structures. Each tried the other's only where its notes say so, and no value of r²SCAN's comes from either.", "explaining_quantities": {"about": "These are for the first supercell, and the charges that came out stable, except those whose energy is only an estimate. Each functional relaxes from the last one's structure, and stops once it's predicted to gain under 8 meV more (16 in r²SCAN, after its first step), so distances may be a few hundredths of an Å off its own minimum, or still the last one's. One k-point can split bonds that should be equal, by as much as 6% for a soft centre in a narrow gap, and so a splitting of that size doesn't show a real distortion. A guest's move off its site may be false too. Orbitals are Kohn–Sham ones at the supercell's one k-point, which misses the band edges, and count from that functional's own valence-band top with no correction for the cell's charge, so they aren't transition levels. The nearest atoms needn't all be bonded.", "host_band_edges_on_r²SCAN's_structure_with_the_mean_potentials_aligned": {"r²SCAN": {"valence_band_top_eV": 0.0, "conduction_band_bottom_eV": 0.79}, "HSE06": {"valence_band_top_eV": -0.82, "conduction_band_bottom_eV": 1.21}}, "host_static_permittivity_in_r²SCAN_principal_values": [9.2, 9.2, 9.2], "r²SCAN": {"moments_and_shares": "within VASP's atomic spheres", "by_charge": {"+1": {"nearest_atoms_Å": {"O": [2.03, 2.06], "Cu": [2.42, 2.66]}, "largest_move_of_a_host_atom_Å": 2.09, "the_cell's_moment_μB": 1, "moment_on_the_guest_μB": 0.2, "highest_filled_orbital": {"eV": -0.02, "percent_on_the_guest": 11}, "lowest_empty_orbital": {"eV": 0.18, "percent_on_the_guest": 17}}, "0": {"nearest_atoms_Å": {"O": [2.38, 2.4], "Cu": [2.44, 2.46, 2.48, 2.48, 2.5, 2.52]}, "largest_move_of_a_host_atom_Å": 0.58, "the_cell's_moment_μB": 0, "highest_filled_orbital": {"eV": 0.22, "percent_on_the_guest": 22}, "lowest_empty_orbital": {"eV": 0.97, "percent_on_the_guest": 4}}, "-1": {"nearest_atoms_Å": {"Cu": [2.42, 2.46, 2.52, 2.54, 2.57, 2.64, 2.66, 2.77, 2.8], "O": [2.64, 2.74]}, "largest_move_of_a_host_atom_Å": 1.5, "the_cell's_moment_μB": 1, "moment_on_the_guest_μB": 0.07, "highest_filled_orbital": {"eV": 0.27, "percent_on_the_guest": 9}, "lowest_empty_orbital": {"eV": 0.55, "percent_on_the_guest": 7}}}}, "HSE06": {"moments_and_shares": "Hirshfeld's and Voronoi's, in our DFT code", "by_charge": {"+1": {"nearest_atoms_Å": {"O": [2.01, 2.1], "Cu": [2.52, 2.73]}, "largest_move_of_a_host_atom_Å": 2.27, "the_cell's_moment_μB": 1, "moment_on_the_guest_μB": 0.46, "highest_filled_orbital": {"eV": -0.06, "percent_on_the_guest": 10}, "lowest_empty_orbital": {"eV": 1.23, "percent_on_the_guest": 34}}, "0": {"nearest_atoms_Å": {"O": [2.32, 2.34], "Cu": [2.43, 2.43, 2.46, 2.47, 2.5, 2.5]}, "largest_move_of_a_host_atom_Å": 0.55, "the_cell's_moment_μB": 0, "highest_filled_orbital": {"eV": 0.34, "percent_on_the_guest": 24}, "lowest_empty_orbital": {"eV": 2.26, "percent_on_the_guest": 4}}, "-1": {"nearest_atoms_Å": {"Cu": [2.43, 2.45, 2.52, 2.56, 2.61, 2.64, 2.64, 2.8, 2.87], "O": [2.55, 2.69]}, "largest_move_of_a_host_atom_Å": 1.44, "the_cell's_moment_μB": 1, "moment_on_the_guest_μB": 0.08, "highest_filled_orbital": {"eV": 0.62, "percent_on_the_guest": 11}, "lowest_empty_orbital": {"eV": 1.62, "percent_on_the_guest": 9}}}}, "DD-RSH-CAM": {"moments_and_shares": "Hirshfeld's and Voronoi's, in our DFT code", "by_charge": {"+2": {"is_settled": false, "nearest_atoms_Å": {"O": [2.38, 2.39], "Cu": [2.41, 2.43, 2.43, 2.43, 2.44, 2.45]}, "largest_move_of_a_host_atom_Å": 0.55, "the_cell's_moment_μB": 2, "moment_on_the_guest_μB": 0.03, "highest_filled_orbital": {"eV": 1.06, "percent_on_the_guest": 6}, "lowest_empty_orbital": {"eV": 2.59, "percent_on_the_guest": 11}}, "+1": {"is_settled": false, "nearest_atoms_Å": {"O": [2.38, 2.38], "Cu": [2.4, 2.41, 2.43, 2.44, 2.45, 2.48]}, "largest_move_of_a_host_atom_Å": 0.54, "the_cell's_moment_μB": 1, "moment_on_the_guest_μB": 0.03, "highest_filled_orbital": {"eV": 0.86, "percent_on_the_guest": 13}, "lowest_empty_orbital": {"eV": 2.33, "percent_on_the_guest": 14}}, "0": {"is_settled": false, "nearest_atoms_Å": {"O": [2.27, 2.29], "Cu": [2.42, 2.44, 2.45, 2.47, 2.49, 2.5]}, "largest_move_of_a_host_atom_Å": 0.53, "the_cell's_moment_μB": 0, "highest_filled_orbital": {"eV": 0.39, "percent_on_the_guest": 25}, "lowest_empty_orbital": {"eV": 2.65, "percent_on_the_guest": 4}}, "-1": {"is_settled": false, "nearest_atoms_Å": {"Cu": [2.4, 2.46, 2.53, 2.57, 2.62, 2.63, 2.67, 2.82, 2.91], "O": [2.56, 2.69]}, "largest_move_of_a_host_atom_Å": 1.46, "the_cell's_moment_μB": 1, "moment_on_the_guest_μB": 0.0, "highest_filled_orbital": {"eV": 0.89, "percent_on_the_guest": 12}, "lowest_empty_orbital": {"eV": 2.74, "percent_on_the_guest": 8}}}}}, "structure": {"host": {"relaxed_in": "r²SCAN", "relaxed_by": "our DFT code", "origin_choice": 2, "cell": {"a": 4.247}, "sites": [["Cu", "4b", 0, 0, 0], ["O", "2a", 0.25, 0.25, 0.25]], "starting_structure": "a measured one from the Crystallography Open Database"}, "defect_in_r²SCAN": {"supercell_vectors_Å": [[0.0, -4.247, -8.493], [-8.493, 0.0, 4.247], [-4.247, 8.493, 0.0]], "the_16_nearest_atoms_from_the_guest_by_charge_Å": {"+1": [["O", -1.33, -0.83, 1.29], ["O", 1.22, 1.14, -1.2], ["Cu", -0.47, 2.35, 0.33], ["Cu", 1.9, -1.85, 0.2], ["Cu", -0.21, -1.93, -1.87], ["Cu", 1.74, 0.28, 2.18], ["Cu", -2.23, 0.32, -1.7], ["Cu", 1.99, 2.24, 0.07], ["Cu", -0.02, 2.21, -2.06], ["Cu", -2.38, -1.91, 0.24], ["Cu", 2.19, -0.03, -2.16], ["Cu", -0.35, -1.81, 2.48], ["O", 0.83, -3.0, -0.78], ["O", -1.31, -0.81, -2.84], ["Cu", -2.33, 0.33, 2.31], ["O", 2.96, -0.75, 1.25]], "0": [["O", 1.27, -1.49, -1.36], ["O", -1.48, 1.26, 1.42], ["Cu", -0.41, 2.38, 0.31], ["Cu", 2.41, -0.43, -0.24], ["Cu", 0.16, -0.39, -2.44], ["Cu", -0.39, 0.11, 2.45], ["Cu", -2.48, 0.13, 0.29], ["Cu", 0.14, -2.5, -0.24], ["Cu", 1.87, 1.82, -1.94], ["O", 0.86, 3.0, -0.92], ["O", 3.02, 0.77, 1.05], ["Cu", 1.86, 1.85, 2.02], ["O", -1.04, 0.9, -3.09], ["Cu", -2.12, 1.89, -1.95], ["O", 0.77, -1.16, 3.16], ["O", -3.15, -1.04, -1.0]], "-1": [["Cu", -0.05, 2.39, 0.41], ["Cu", -2.22, -0.83, 0.65], ["Cu", 0.33, -1.05, -2.27], ["Cu", 2.4, -0.82, -0.14], ["Cu", 1.73, 1.13, 1.53], ["Cu", 1.85, 1.62, -0.97], ["O", 1.89, -0.18, -1.83], ["Cu", 0.06, -0.79, 2.53], ["O", -1.06, -1.96, 1.59], ["Cu", 0.04, -2.75, 0.32], ["Cu", -1.89, 1.45, -1.48], ["O", -3.07, 0.4, -0.47], ["O", -1.4, 2.72, 1.76], ["O", 1.26, 0.36, 3.36], ["O", -1.07, -2.04, -2.94], ["O", 3.05, -1.66, 1.43]]}}}, "notes": {"on all the methods": ["Charges from +4 to −1 were calculated, in a supercell of 54 atoms whose images lie 9.5 Å apart. There, at one mean-value k-point, away from Γ, VASP relaxed 72 defect structures with PBEsol, and then, with r²SCAN, the best at each charge that the defect held. A relaxation stops, often at its first step in the second functional, once it is predicted to gain under 4 meV more in the first or 8 meV in the second (16 after its first step), and that gain is counted. One that runs out of steps may have up to 50 meV left. The size correction (after Kumagai and Oba) uses a static permittivity of 9.2. Of the structures in PBEsol, 48 began from random places, at charges of +2, +1, 0 and −1, and seven of these came to no usable end. Where PBEsol left other forms near the best there, the lowest few were relaxed in r²SCAN too. Last, two in PBEsol began from the best structure of a nearby charge. That stage, with its finds carried to nearby charges, lowered the first supercell's own state by 0.87 eV at −1. Since the first supercell's size can decide between close structures, two more of them, at a charge of 0, were relaxed in r²SCAN in a larger one too. No clearly lower state came of that. After all that, one more structure was supplied, since other runs of ours suggested a lower state or a further stable charge. At +1 there was one that we had reached by relaxations, at this charge or others, from a starting structure with the guest in a host atom's place and that atom beside it. That one was relaxed in r²SCAN in the first supercell and, if it was sound there, in the larger one, which decides. That lowered r²SCAN's own state by 0.81 eV at +1. Each form that we had reached so was also tried in PBEsol at any nearby charge where it seemed promising, and only the best were supplied.", "But for what was supplied, only its likeliest places and some random ones were calculated, so a lower one may have been missed.", "A guest that takes a host atom's site, and leaves that atom between the others, can count as this defect too, but the search often misses such forms. The values aren't compared with those of the two as separate defects, which may cost less.", "Only the nearest neighbours are listed, so longer bonds may be left out.", "Every value leaves out spin–orbit coupling, which in r²SCAN narrows the host's gap by 0.09 eV (11%).", "The host was relaxed with its symmetry kept. On a coarser k-mesh that both codes took, VASP's gap with the supercell's PAW files differs from our DFT code's in HSE06 by +0.007 eV (+0.4%), and in DD-RSH-CAM by +0.018 eV (+0.8%).", "DD-RSH-CAM's share of exact exchange comes from the electronic permittivity in r²SCAN, and wasn't made self-consistent. Fitted to the screening in the random-phase approximation on r²SCAN's bands, its inverse range is 1.37 Å⁻¹.", "The search can still miss a lower structure. In 91 settled defects of a random sample, twelve further random starting structures at each charge that they held lowered the least energy at some Fermi level by over 0.1 eV in 11, in r²SCAN's first supercell. The median of those falls was 0.4 eV (17% of the gap), and the largest 1.9 eV. Counting unstable charges too, 27 of 424 states fell by over 0.1 eV. This record's values include no such further random structures.", "To scale any error here, 0.1 eV is 4.9% of this crystal's gap in HSE06. The tests and other runs of ours that the methods' notes cite mostly used earlier builds of the programs."], "on r²SCAN": ["Aligned by the mean electrostatic potential, HSE06's valence-band top lies 0.82 eV below r²SCAN's, and its conduction-band bottom 0.42 eV above r²SCAN's, whose gap is 0.79 eV with the supercell's settings. Unless it is said below, a deep level stays put while those edges move, so its depth changes by that edge's shift.", "With r²SCAN, VASP also relaxed the states that are stable or nearly so in a larger supercell, of 120 atoms whose images lie 12.7 Å apart, and corrected them likewise. That changed their energies by −0.01 eV at +1, −0.03 eV at 0 and −0.17 eV at −1. The results include those changes, while the structures and the relaxation that follows a capture are the first cell's. Any other charge takes the change of the nearest one that was repeated. Counting from the valence-band top, the first cell alone gave (+1/0) at 0.86 eV; (0/−1) at 1.44 eV. A still larger cell might move (0/−1) by up to as much again, either way.", "At a charge of +1, with one unpaired electron, it has 2 O at 2.03 to 2.06 Å and 1 Cu at 2.42 Å, and one Cu atom has moved 2.1 Å away from it. At a charge of 0, it has 2 O at 2.39 Å and 6 Cu at 2.44 to 2.52 Å. At a charge of −1, with one unpaired electron and 59% of the atoms' spin on four Cu, one O and one Pd, it has 9 Cu at 2.42 to 2.80 Å and 2 O at 2.64 to 2.74 Å, and one O atom has moved 1.5 Å away from it.", "These energies put the crystal 34 meV per atom above its competing phases of other formulas, so it is taken as level with them, which narrows the chemical potentials' range or fixes them. From its element at 0 K, whatever else that would form, it costs 0.40 eV less.", "At a charge of +1 the defect can capture an electron from the conduction-band bottom, which frees 1.19 eV. The atoms then rearrange, by 27.6 amu^½ Å in mass-weighted distance, and give 0.03 eV to phonons, so the emission peaks at 1.17 eV. An atom moves by 1.5 Å or more, even to the nearest copy of the final structure. They relax too little within the cell for the phonons' energy to be told from noise, but by a classical estimate the band is 0.09 eV wide at half its height at 300 K. Any error in HSE06's gap passes into these energies. One pair of parabolas doesn't describe so long a move, so the phonons' energy, the Huang–Rhys factor and the barrier can't be trusted. This isn't the light of a transition within Pd's own d or f shells, which wasn't calculated. With so little relaxation the barrier can't be told from noise either. In our tests of an earlier version of this method in GaN, emission peaks were 0.15 to 0.9 eV too low, or 4 to 26% of its gap. The guest has a host atom's site at a charge of +1 but not at 0, so the zero-phonon line and any relaxation energy include that rearrangement, which a capture may not bring about.", "Where Pd has a partly filled d or f shell, its levels are less sure, since r²SCAN misplaces such a shell. The study stops at a charge of −1, though the defect may have room for more electrons. So a level may be missing, and the formation energy too high where the Fermi level is high. Runs beyond it were made, but some didn't settle or moved atoms too far out for this cell.", "These numbers aren't settled, and are only for information. With the Fermi level at the valence-band top, the formation energy came out at 3.02 eV at a charge of +2. In mid-gap the formation energy came out at 2.61 eV.", "O₂ is taken as no richer than at 1000 K and 1 bar, and all else is at 0 K.", "The chemical potentials rest on energies at 0 K in r²SCAN, by our DFT code, of the elements, the host and any competing phases, each relaxed within its symmetry and searched for lower magnetic states in small cells. Those phases were picked from lists of known and predicted crystals by earlier calculations and learned potentials' estimates, so one may have been missed. Unmeasured cells that seem to be only the host with a little of the guest weren't counted.", "The potentials depend on a compound of which our lists have no measured structure. If it isn't really so stable, the defect would usually cost less.", "At a charge of +1 it has in effect taken one Cu's site in the first supercell, so the atom without a site is the host's."], "on HSE06": ["Our DFT code then relaxed the perfect cell and six of the defect's structures in HSE06, on the same lattice. The perfect cell's atoms moved by up to 0.01 Å, which gained 0.01 eV, and the defect's structures were given the same moves beforehand. The valence-band top is the perfect cell's highest level, moved by HSE06's step from its k-point to the true top, and the gap of 2.0 eV is HSE06's by our DFT code.", "At each structure's end our DFT code searched for a lower electronic state, with the net spin free. The atoms were held in that search, so it can miss a state that is lower only once they have moved. For the states that count it found none more than 0.03 eV lower.", "Last, this hybrid relaxed the defect straight from each supplied structure. At +1 that gave the state that counts, whose gain on relaxing is from there.", "With r²SCAN, VASP also relaxed the states that are stable or nearly so in a larger supercell, of 120 atoms whose images lie 12.7 Å apart, and corrected them likewise. That changed their energies by −0.01 eV at +1, −0.03 eV at 0 and −0.17 eV at −1. HSE06 wasn't run in that cell, and its energies at those charges are given the same changes. A still larger cell might move a level by up to as much again, either way. Any other charge takes the change of the nearest one that was repeated.", "As the Fermi level rises through the gap, the defect's charge goes from +1 to 0, then −1. (+1/0) lies 0.74 eV above the valence-band top and 1.29 eV below the conduction-band bottom. (0/−1) lies 1.69 eV above the valence-band top and 0.34 eV below the conduction-band bottom.", "Counting from the valence-band top, the study from r²SCAN's energies, in the same gap, has (+1/0) at 0.84 eV; (0/−1) at 1.30 eV.", "At a charge of +1, with one unpaired electron and 41% of the atoms' spin on one Pd, it has 2 O at 2.01 to 2.10 Å, and one Cu atom has moved 2.3 Å away from it. At a charge of 0, it has 2 O at 2.33 Å and 6 Cu at 2.43 to 2.50 Å. At a charge of −1, with one unpaired electron and 38% of the atoms' spin on two Cu and one O, it has 9 Cu at 2.43 to 2.87 Å and 2 O at 2.55 to 2.69 Å, and one O atom has moved 1.4 Å away from it.", "The defect's own relaxation in HSE06 gained 0.06 eV at +2, 0.24 eV at +1, 0.08 eV at 0 and 0.19 eV at −1.", "At a charge of +1 the defect can capture an electron from the conduction-band bottom, which frees 1.29 eV. The atoms then rearrange, by 26.6 amu^½ Å in mass-weighted distance, and give 0.04 eV to phonons, so the emission peaks at 1.25 eV. Of that relaxation, 0.02 eV is the correction for the cell's size, mostly for the ions' polarisation beyond it. The motion and its forces are only those within the cell. An atom moves by 1.5 Å or more, even to the nearest copy of the final structure. They relax too little within the cell for the phonons' energy to be told from noise, but by a classical estimate the band is 0.11 eV wide at half its height at 300 K. As it came, that energy is 104 meV, for a Huang–Rhys factor of 0.4, which is only for information. Any error in HSE06's gap passes into these energies. One pair of parabolas doesn't describe so long a move, so the phonons' energy, the Huang–Rhys factor and the barrier can't be trusted. This isn't the light of a transition within Pd's own d or f shells, which wasn't calculated. With so little relaxation the barrier can't be told from noise either. This hybrid's light, as it's calculated here, wasn't checked against measurement. The guest has a host atom's site at a charge of +1 but not at 0, so the zero-phonon line and any relaxation energy include that rearrangement, which a capture may not bring about.", "Where Pd has a partly filled d or f shell, its levels are less sure, since its starting structures and spins come mostly from semilocal functionals, and a hybrid too can misplace such a shell. The study stops at a charge of −1, though the defect may have room for more electrons. So a level may be missing where the Fermi level is high. Runs beyond it were made, but some didn't settle or moved atoms too far out for this cell.", "At a charge of +1 it has in effect taken one Cu's site in the first supercell, so the atom without a site is the host's."], "on DD-RSH-CAM": ["Our DFT code then relaxed the perfect cell and six of the defect's structures in DD-RSH-CAM, on the same lattice. The perfect cell's atoms moved by up to 0.01 Å, which gained 0.01 eV, and the defect's structures were given the same moves beforehand. The valence-band top is the perfect cell's highest level, moved by DD-RSH-CAM's step from its k-point to the true top, and the gap of 2.3 eV is DD-RSH-CAM's by our DFT code. DD-RSH-CAM's share of exact exchange falls from 100% at short range to 12% at long range, which is the inverse of the crystal's electronic permittivity, and is half way between at 0.3 Å. In our tests DD-RSH-CAM gives Cu₂O its measured gap, but makes those of CuCl, CuBr and CuI 0.5 to 0.8 eV too wide.", "A charge of +2 isn't counted, since its last carriers may belong to the host, and stay near the defect only in so small a cell. But it may be a real state of the defect.", "At each structure's end our DFT code searched for a lower electronic state, with the net spin held, since that search didn't finish in the perfect cell. The atoms were held in that search, so it can miss a state that is lower only once they have moved. For the states that count it found none more than 0.03 eV lower.", "Last, this hybrid relaxed the defect straight from each supplied structure. At +1 that came to no usable end.", "With r²SCAN, VASP also relaxed the states that are stable or nearly so in a larger supercell, of 120 atoms whose images lie 12.7 Å apart, and corrected them likewise. That changed their energies by −0.01 eV at +1, −0.03 eV at 0 and −0.17 eV at −1. DD-RSH-CAM wasn't run in that cell, and its energies at those charges are given the same changes. A still larger cell might move a level by up to as much again, either way. Any other charge takes the change of the nearest one that was repeated. But the hybrid's state takes −0.03 eV at +1 instead, which is r²SCAN's change for another of its structures or spins.", "As the Fermi level rises through the gap, the defect's charge seems to go from +2 to +1, then 0, then −1. (+2/+1) isn't settled, and came out 1.43 eV above the valence-band top and 0.91 eV below the conduction-band bottom. (+1/0) isn't settled, and came out 1.75 eV above the valence-band top and 0.59 eV below the conduction-band bottom. (0/−1) isn't settled, and came out 1.88 eV above the valence-band top and 0.47 eV below the conduction-band bottom.", "Counting from the valence-band top, the study from r²SCAN's energies, in HSE06's gap of 2.0 eV, has (+1/0) at 0.84 eV; (0/−1) at 1.30 eV. That puts (+1/0) 1.19 eV and (0/−1) 0.73 eV below HSE06's conduction-band bottom.", "At a charge of +2, with two unpaired electrons, it has 2 O at 2.39 Å and 6 Cu at 2.41 to 2.45 Å. At a charge of +1, with one unpaired electron, it has 2 O at 2.38 Å and 6 Cu at 2.40 to 2.48 Å. At a charge of 0, it has 2 O at 2.28 Å and 6 Cu at 2.42 to 2.50 Å. At a charge of −1, with one unpaired electron and 42% of the atoms' spin on eight Cu, it has 9 Cu at 2.40 to 2.91 Å and 2 O at 2.56 to 2.69 Å, and one O atom has moved 1.5 Å away from it.", "The defect's own relaxation in DD-RSH-CAM gained 0.12 eV at +2, 0.12 eV at +1, 0.16 eV at 0 and 0.42 eV at −1.", "The following capture's numbers are only for information, and aren't settled, since one of its two states isn't counted as stable. At a charge of +1 the defect can capture a hole from the valence-band top, which frees 1.43 eV. The atoms then move, by 1.2 amu^½ Å in mass-weighted distance, and give 0.12 eV to phonons, so the emission peaks at 1.30 eV. Of that relaxation, 0.06 eV is the correction for the cell's size, mostly for the ions' polarisation beyond it. The motion and its forces are only those within the cell. They relax too little within the cell for the phonons' energy to be told from noise, but by a classical estimate the band is 0.19 eV wide at half its height at 300 K. As it came, that energy is 50 meV, for a Huang–Rhys factor of 2.5, which is only for information. The two states' parabolas cross 3.4 eV up, which is the classical barrier to capture without light. Any error in DD-RSH-CAM's gap passes into these energies.", "Where Pd has a partly filled d or f shell, its levels are less sure, since its starting structures and spins come mostly from semilocal functionals, and a hybrid too can misplace such a shell. The study stops at a charge of −1, though the defect may have room for more electrons. So a level may be missing where the Fermi level is high. Runs beyond it were made, but some didn't settle or moved atoms too far out for this cell."]}, "run_times": ["HSE06 single point, with a search for lower states, in our DFT code (54 atoms): 329 s on 8 vCPUs (AMD EPYC).", "HSE06 relaxation, with a search for lower states, in our DFT code, 6 runs (54 to 55 atoms): 165 to 4,397 s each on 8 vCPUs (AMD EPYC, Intel Xeon).", "HSE06 band edges of the host in our DFT code (6 atoms): 7 s on 16 vCPUs (AMD EPYC).", "DD-RSH-CAM single point, with a search for lower states, in our DFT code, 2 runs (54 to 55 atoms): 1,464 to 2,139 s each on 8 vCPUs (AMD EPYC).", "DD-RSH-CAM relaxation, with a search for lower states, in our DFT code, 7 runs (54 to 55 atoms): 234 to 18,716 s each on 8 vCPUs (AMD EPYC, Intel Xeon).", "DD-RSH-CAM band edges of the host in our DFT code (6 atoms): 8 s on 16 vCPUs (AMD EPYC).", "HSE06 relaxation, with a search for lower states, in our DFT code, 3 runs (54 to 55 atoms): 13 to 32 s each on one H100.", "HSE06 single point, with a search for lower states, in our DFT code (55 atoms): 11 s on one H100.", "DD-RSH-CAM relaxation, with a search for lower states, in our DFT code (55 atoms): 94 s on one H100.", "HSE06 single point of a reference in our DFT code (1 atoms): 21 s on 8 vCPUs (AMD EPYC).", "r²SCAN single point, with a search for lower states, in our DFT code, 4 runs (54 to 55 atoms): 90 to 148 s each on 8 vCPUs (AMD EPYC, Intel Xeon).", "r²SCAN single point of a reference in our DFT code (1 atoms): 3 s on 8 vCPUs (AMD EPYC).", "G₀W₀ of the host in our DFT code (6 atoms): 28 s on 16 vCPUs (Intel Xeon).", "G₀W₀ of a doped supercell in our DFT code (55 atoms): 65 s on 16 vCPUs (Intel Xeon)."]}